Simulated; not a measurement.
{"series": "B_S in monolayer WS₂", "what_changes": "the biaxial strain", "about": "These values are gathered from the members' own records, and the series may have further members that aren't given here. A pair of members is compared in the methods that have both. The methods disagree on it if two put it in opposite orders, each by more than any stated margin, and it's otherwise too close to tell if one is within that margin. Signs are counted likewise. A percentage is null where the mean size is within the margin. Agreement between methods doesn't show that they're right.", "quantities": [{"quantity": "the neutral defect's formation energy, with every element from its own phase, in eV", "methods_and_checks": ["Plane-wave DFT, of single defects or pairs in free-standing monolayers, in cells of 72 to 252 sites at Γ, with no spin–orbit coupling. Each charge's lowest shape and spin was searched for, and charged cells are corrected to a lone defect. HSE06, r²SCAN+rVV10 and rev-vdW-DF2 are relaxed on their own lattices. The screened hybrid, whose exact exchange follows the sheet's screening, is a single point on HSE06's structure. X_Y is X on a site of Y, v a vacancy, ad an adatom and i an interstitial. The levels missed their lab check, by about 15% of the gap against 12 that were measured on substrates, and ordered those no better than chance. HSE06's type of doping was right in 24 of 26 cases. No formation energy was checked against a measurement."], "members": [{"member": "-2%", "HSE06": 4.36, "r²SCAN+rVV10": 4.29, "rev-vdW-DF2": 4.14}, {"member": "0%", "HSE06": 4.29, "r²SCAN+rVV10": 4.22, "rev-vdW-DF2": 4.09}, {"member": "+2%", "HSE06": 4.16, "r²SCAN+rVV10": 4.09, "rev-vdW-DF2": 3.99}, {"member": "+4%", "note": "In r²SCAN+rVV10 and rev-vdW-DF2 a carrier spreads over the cell, unlike in HSE06.", "HSE06": 3.98, "r²SCAN+rVV10": 3.88, "rev-vdW-DF2": 3.83}], "agreement": {"margin": 0.1, "all methods": {"on_each_member's_sign": {"agree": 4, "disagree": 0}, "on_each_pair's_order": {"agree": 4, "disagree": 0, "too_close_to_tell": 2}}, "r²SCAN+rVV10 against HSE06": {"on_each_member's_sign": {"agree": 4, "disagree": 0}, "on_each_pair's_order": {"agree": 5, "disagree": 0, "too_close_to_tell": 1}, "mean_difference": -0.0775, "mean_absolute_difference_as_percent_of_the_mean_size": 1.8, "mean_absolute_difference_in_changes_between_members_as_percent_of_their_mean_size": 7.1}, "rev-vdW-DF2 against HSE06": {"on_each_member's_sign": {"agree": 4, "disagree": 0}, "on_each_pair's_order": {"agree": 4, "disagree": 0, "too_close_to_tell": 2}, "mean_difference": -0.185, "mean_absolute_difference_as_percent_of_the_mean_size": 4.4, "mean_absolute_difference_in_changes_between_members_as_percent_of_their_mean_size": 18.9}}}, {"quantity": "the (+1/0) level, in eV above the middle of each method's own gap", "methods_and_checks": ["Plane-wave DFT, of single defects or pairs in free-standing monolayers, in cells of 72 to 252 sites at Γ, with no spin–orbit coupling. Each charge's lowest shape and spin was searched for, and charged cells are corrected to a lone defect. HSE06, r²SCAN+rVV10 and rev-vdW-DF2 are relaxed on their own lattices. The screened hybrid, whose exact exchange follows the sheet's screening, is a single point on HSE06's structure. X_Y is X on a site of Y, v a vacancy, ad an adatom and i an interstitial. The levels missed their lab check, by about 15% of the gap against 12 that were measured on substrates, and ordered those no better than chance. HSE06's type of doping was right in 24 of 26 cases. No formation energy was checked against a measurement."], "members": [{"member": "-2%", "note": "HSE06's gap is 2.55 eV.", "HSE06": -1.43, "screened hybrid": -1.4, "r²SCAN+rVV10": -1.29, "rev-vdW-DF2": -1.17}, {"member": "0%", "note": "HSE06's gap is 2.36 eV.", "HSE06": -1.3, "screened hybrid": -1.27, "r²SCAN+rVV10": -1.19, "rev-vdW-DF2": -1.14}, {"member": "+2%", "note": "HSE06's gap is 1.87 eV. At the charge +1 the carrier is lower when spread over the cell in r²SCAN+rVV10, where a higher state that holds it is counted.", "HSE06": -1.18, "screened hybrid": -1.15, "r²SCAN+rVV10": -1.11, "rev-vdW-DF2": -1.04}, {"member": "+4%", "note": "HSE06's gap is 1.38 eV. At the charge +1 the carrier is lower when spread over the cell in HSE06, where a higher state that holds it is counted.", "HSE06": -1.1, "screened hybrid": -1.07}], "agreement": {"margin": 0.1, "all methods": {"on_each_member's_sign": {"agree": 4, "disagree": 0}, "on_each_pair's_order": {"agree": 3, "disagree": 0, "too_close_to_tell": 3}}, "screened hybrid against HSE06": {"on_each_member's_sign": {"agree": 4, "disagree": 0}, "on_each_pair's_order": {"agree": 5, "disagree": 0, "too_close_to_tell": 1}, "mean_difference": 0.03, "mean_absolute_difference_as_percent_of_the_mean_size": 2.4, "mean_absolute_difference_in_changes_between_members_as_percent_of_their_mean_size": 0.0}, "r²SCAN+rVV10 against HSE06": {"on_each_member's_sign": {"agree": 3, "disagree": 0}, "on_each_pair's_order": {"agree": 1, "disagree": 0, "too_close_to_tell": 2}, "mean_difference": 0.107, "mean_absolute_difference_as_percent_of_the_mean_size": 8.2, "mean_absolute_difference_in_changes_between_members_as_percent_of_their_mean_size": 28.0}, "rev-vdW-DF2 against HSE06": {"on_each_member's_sign": {"agree": 3, "disagree": 0}, "on_each_pair's_order": {"agree": 1, "disagree": 0, "too_close_to_tell": 2}, "mean_difference": 0.187, "mean_absolute_difference_as_percent_of_the_mean_size": 14.3, "mean_absolute_difference_in_changes_between_members_as_percent_of_their_mean_size": 48.0}}}, {"quantity": "the (0/-1) level, in eV above the middle of each method's own gap", "methods_and_checks": ["Plane-wave DFT, of single defects or pairs in free-standing monolayers, in cells of 72 to 252 sites at Γ, with no spin–orbit coupling. Each charge's lowest shape and spin was searched for, and charged cells are corrected to a lone defect. HSE06, r²SCAN+rVV10 and rev-vdW-DF2 are relaxed on their own lattices. The screened hybrid, whose exact exchange follows the sheet's screening, is a single point on HSE06's structure. X_Y is X on a site of Y, v a vacancy, ad an adatom and i an interstitial. The levels missed their lab check, by about 15% of the gap against 12 that were measured on substrates, and ordered those no better than chance. HSE06's type of doping was right in 24 of 26 cases. No formation energy was checked against a measurement."], "members": [{"member": "-2%", "note": "HSE06's gap is 2.55 eV.", "HSE06": -0.43, "screened hybrid": -0.38, "r²SCAN+rVV10": -0.33, "rev-vdW-DF2": -0.26}, {"member": "0%", "note": "HSE06's gap is 2.36 eV.", "HSE06": -0.33, "screened hybrid": -0.28, "r²SCAN+rVV10": -0.24, "rev-vdW-DF2": -0.25}, {"member": "+2%", "note": "HSE06's gap is 1.87 eV.", "HSE06": -0.24, "screened hybrid": -0.19, "r²SCAN+rVV10": -0.19, "rev-vdW-DF2": -0.17}, {"member": "+4%", "note": "HSE06's gap is 1.38 eV. In r²SCAN+rVV10, rev-vdW-DF2 and r²SCAN+rVV10 with spin–orbit coupling a carrier spreads over the cell, unlike in HSE06.", "HSE06": -0.18, "screened hybrid": -0.14, "r²SCAN+rVV10": -0.1, "rev-vdW-DF2": -0.11}], "agreement": {"margin": 0.1, "all methods": {"on_each_member's_sign": {"agree": 3, "disagree": 0, "too_close_to_tell": 1}, "on_each_pair's_order": {"agree": 2, "disagree": 0, "too_close_to_tell": 4}}, "screened hybrid against HSE06": {"on_each_member's_sign": {"agree": 4, "disagree": 0}, "on_each_pair's_order": {"agree": 3, "disagree": 0, "too_close_to_tell": 3}, "mean_difference": 0.0475, "mean_absolute_difference_as_percent_of_the_mean_size": 16.1, "mean_absolute_difference_in_changes_between_members_as_percent_of_their_mean_size": 3.6}, "r²SCAN+rVV10 against HSE06": {"on_each_member's_sign": {"agree": 3, "disagree": 0, "too_close_to_tell": 1}, "on_each_pair's_order": {"agree": 3, "disagree": 0, "too_close_to_tell": 3}, "mean_difference": 0.08, "mean_absolute_difference_as_percent_of_the_mean_size": 27.1, "mean_absolute_difference_in_changes_between_members_as_percent_of_their_mean_size": 19.0}, "rev-vdW-DF2 against HSE06": {"on_each_member's_sign": {"agree": 4, "disagree": 0}, "on_each_pair's_order": {"agree": 2, "disagree": 0, "too_close_to_tell": 4}, "mean_difference": 0.0975, "mean_absolute_difference_as_percent_of_the_mean_size": 33.1, "mean_absolute_difference_in_changes_between_members_as_percent_of_their_mean_size": 36.9}}}]}